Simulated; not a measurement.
{"material": "amorphous Al₃O₃N", "defect": "F in place of N", "method": "These results are calculated by density functional theory, in the hybrid HSE06 unless a key names another functional. The film is modelled by 6 periodic cells, with no surface, which were chosen from 12 for a low energy and a wide gap. First the learned potential PET-MAD-S 1.6 quenched them from the melt at about 60 K/ps, with springs to keep hot anions from pairing. r²SCAN then aged each by keeping whichever of over 100 local disturbances lowered it, and r²SCAN+rVV10 relaxed it to zero stress. Plain r²SCAN then relaxed its atoms once more. Each site is a random N atom of a cell. The film only relaxes about the defect, and isn't melted or annealed with it, so an impurity that was there during growth may be bonded otherwise. Our plane-wave PAW DFT code relaxed each charge at fixed volume and spin, first in r²SCAN (500 eV) from distorted starts and from the neighbouring charges' structures, and then in HSE06 (450 eV) from the best of those, at the k-point (¼, ¼, ¼), with Γ too for the band edges. Spin–orbit coupling and zero-point motion are left out. Charged cells have Kumagai and Oba's correction, and vertical levels that of Gake et al., both in our own code, with the film's dielectric constants from perturbation theory in r²SCAN, at Γ in one to three of its cells.", "known_error": "In our tests, mostly on vacancies, H and main-group guests in oxides and nitrides, a site's thermodynamic level in HSE06 moved by 0.05 eV in VASP at the same structures (root mean square), by 0.2 in a cell four times as large, and by 0.2 with 60% more starts, which moved a mean of six sites by 0.1. Most hardly moved, and a few by 1 eV or more. Those starts moved HSE06's vertical levels by 0.4 eV, and formation energies in both HSE06 and r²SCAN by 0.2, apart from two sites in Si₃N₄. Where we compared them, HSE06's gaps of such cells lay from about 1.5 eV under measured ones (SiO₂ and AlN) to about 1 over (Nb₂O₅), so whether a level near an edge is in a real film's gap isn't settled.", "check_against_measurements": "We found no measured level of an identified defect in an amorphous nitride. In HSE06, eleven vertical levels in amorphous oxides were 0.9 eV from measured absorption, photoemission and detrapping energies (root mean square), which misses our bar of 0.6, though an absorption also has the attraction that these leave out. The error in a change was 1.2 eV, against 2.1 for predicting none. HSE06's thermodynamic levels in two silicate glasses failed against redox potentials in melts: under 80% of pairs were in order, and changes were worse than predicting none. A melt compensates each charge and these cells don't, and the errors follow the defect's charge, by about 1 eV for each unit.", "warnings": [], "definitions": "A level is the Fermi level at which two relaxed charges are equal in energy, whatever barrier lies between them. A vertical level keeps the atoms of its first charge, and has no attraction between electron and hole. Each method's edges are its own highest filled and lowest empty levels of the same cell with nothing added. They can be tail states, and they and the film's own traps can lie on the miscoordinated atoms that a fast quench leaves. U is the level at which a charge gains an electron less that at which it loses one. It is given only at sites where every carrier is on or beside the defect, so its mean needn't be the difference of the mean levels. A carrier counts as spread if under about half of it lies in a sphere of 15 atoms' volume. So small a cell can't hold a shallow, hydrogen-like state. A state with no unpaired electron is spin-restricted. Each method has its own state of each charge, which is the lowest that it found, except that one with a spread carrier has to be 0.7 eV lower to count, and one with a carrier trapped elsewhere 0.5 eV. Charges that weren't tried can be lower, as the film itself can trap further carriers. A bond is any contact within 0.45 Å of the covalent radii's sum that no third atom bridges at over 80°. Formation energies have the Fermi level at the method's own valence edge, and exchange atoms with F₂ molecules and N₂ molecules. They leave out what the glass itself gained, where undoing the defect shows a gain.", "charges_tried": ["+2", "+1", "0", "−1"], "sites": 6, "levels": [{"charges": "+2/+1", "above_valence_edge_in_hse06_ev": {"mean": 3.83, "standard_deviation": 0.39, "sites": 6}, "below_conduction_edge_in_hse06_ev": {"mean": 0.74, "standard_deviation": 0.3, "sites": 6}, "above_valence_edge_by_site_in_hse06_ev": [3.65, 4.44, 4.2, 3.62, 3.56, 3.53], "above_valence_edge_where_all_carriers_are_on_or_beside_the_defect_in_hse06_ev": {"mean": 3.93, "standard_deviation": 0.46, "sites": 4}, "above_valence_edge_in_r2scan_ev": {"mean": 3.09, "standard_deviation": 0.35, "sites": 6}, "notes_on_hse06": ["At 4 of the 6 sites the spin changes on the atoms beside the F, and hardly on the F itself.", "At 2 of the 6 sites a carrier lies mainly on the film's atoms beyond the defect's first neighbours at charge +1, in a trap that the film has anyway or that the defect made."]}, {"charges": "+1/0", "above_valence_edge_in_hse06_ev": {"mean": 2.86, "standard_deviation": 0.35, "sites": 6}, "below_conduction_edge_in_hse06_ev": {"mean": 1.71, "standard_deviation": 0.26, "sites": 6}, "above_valence_edge_by_site_in_hse06_ev": [2.74, 3.2, 3.27, 3.0, 2.41, 2.55], "above_valence_edge_where_all_carriers_are_on_or_beside_the_defect_in_hse06_ev": {"mean": 2.86, "standard_deviation": 0.44, "sites": 4}, "above_valence_edge_in_r2scan_ev": {"mean": 2.27, "standard_deviation": 0.3, "sites": 6}, "notes_on_hse06": ["At 4 of the 6 sites the spin changes on the atoms beside the F, and hardly on the F itself.", "At 1 of the 6 sites a carrier lies mainly on the film's atoms beyond the defect's first neighbours at charge +1 and 0, in a trap that the film has anyway or that the defect made.", "At 1 of the 6 sites a carrier lies mainly on the film's atoms beyond the defect's first neighbours at charge +1, in a trap that the film has anyway or that the defect made."]}, {"charges": "0/−1", "above_valence_edge_in_hse06_ev": {"mean": 4.5, "standard_deviation": 0.26, "sites": 6}, "below_conduction_edge_in_hse06_ev": {"mean": 0.07, "standard_deviation": 0.28, "sites": 6}, "above_valence_edge_by_site_in_hse06_ev": [4.23, 4.43, 4.83, 4.57, 4.73, 4.2], "above_valence_edge_in_r2scan_ev": {"mean": 3.88, "standard_deviation": 0.43, "sites": 6}, "notes_on_hse06": ["At 5 of the 6 sites a carrier lies mainly on the film's atoms beyond the defect's first neighbours at charge −1, in a trap that the film has anyway or that the defect made.", "At 2 of the 6 sites it lies above the conduction edge, so charge −1 is at best metastable.", "At 1 of the 6 sites a carrier lies mainly on the film's atoms beyond the defect's first neighbours at charge 0 and −1, in a trap that the film has anyway or that the defect made."]}, {"charges": "+2/0", "above_valence_edge_in_hse06_ev": {"mean": 3.35, "standard_deviation": 0.35, "sites": 6}, "below_conduction_edge_in_hse06_ev": {"mean": 1.22, "standard_deviation": 0.26, "sites": 6}, "above_valence_edge_by_site_in_hse06_ev": [3.2, 3.82, 3.74, 3.31, 2.98, 3.04], "above_valence_edge_where_all_carriers_are_on_or_beside_the_defect_in_hse06_ev": {"mean": 3.38, "standard_deviation": 0.39, "sites": 5}, "above_valence_edge_in_r2scan_ev": {"mean": 2.68, "standard_deviation": 0.32, "sites": 6}, "notes_on_hse06": ["At 1 of the 6 sites a carrier lies mainly on the film's atoms beyond the defect's first neighbours at charge 0, in a trap that the film has anyway or that the defect made."]}], "vertical_levels": [{"from_charge": "+1", "to_charge": "+2", "above_valence_edge_in_hse06_ev": {"mean": 0.75, "sites": 1}, "below_conduction_edge_in_hse06_ev": {"mean": 4.15, "sites": 1}, "above_valence_edge_by_site_in_hse06_ev": [null, null, 0.75, null, null, null], "notes_on_hse06": ["At 5 of the 6 sites there is no value, as a carrier lay away from the defect, the orbital nearest the gap wasn't the defect's, the changed state wasn't found on it, or a calculation failed. The mean leaves such sites out."]}, {"from_charge": "+1", "to_charge": "0", "above_valence_edge_in_hse06_ev": {"mean": 4.49, "sites": 1}, "below_conduction_edge_in_hse06_ev": {"mean": 0.41, "sites": 1}, "above_valence_edge_by_site_in_hse06_ev": [null, null, 4.49, null, null, null], "notes_on_hse06": ["At 5 of the 6 sites there is no value, as a carrier lay away from the defect, the orbital nearest the gap wasn't the defect's, the changed state wasn't found on it, or a calculation failed. The mean leaves such sites out."]}, {"from_charge": "0", "to_charge": "+1", "above_valence_edge_in_hse06_ev": {"mean": 1.04, "standard_deviation": 0.73, "sites": 3}, "below_conduction_edge_in_hse06_ev": {"mean": 3.69, "standard_deviation": 0.59, "sites": 3}, "above_valence_edge_by_site_in_hse06_ev": [null, 0.62, 1.88, null, 0.62, null], "notes_on_hse06": ["At 3 of the 6 sites there is no value, as a carrier lay away from the defect, the orbital nearest the gap wasn't the defect's, the changed state wasn't found on it, or a calculation failed. The mean leaves such sites out."]}], "u_by_charge_in_hse06_ev": {"+1": {"mean": -1.08, "standard_deviation": 0.14, "sites": 4}}, "states_in_hse06": [{"charge": "+2", "sites_where_it_is_the_lowest_of_the_charges_tried_somewhere_in_the_gap": 6, "sites_by_unpaired_electrons": {"0": 6}, "bonds_of_the_added_F": {"Al": {"mean_number": 2.0, "mean_length_angstrom": 1.83}}, "formation_energy_in_hse06_ev": {"mean": -6.77, "standard_deviation": 0.99, "sites": 6}, "formation_energy_in_r2scan_ev": {"mean": -5.3, "standard_deviation": 0.97, "sites": 6}}, {"charge": "+1", "sites_by_where_its_carriers_lie": {"on or beside the defect": 4, "some trapped elsewhere in the film": 2}, "sites_where_it_is_the_lowest_of_the_charges_tried_somewhere_in_the_gap": 0, "sites_by_unpaired_electrons": {"1": 6}, "sites_by_element_with_most_spin": {"Al": 6}, "the_guests_spin_and_bonds_are_of": "the 4 of these sites with no carrier elsewhere", "spin_on_the_added_F_where_the_state_has_unpaired_electrons": {"mean": 0.09, "standard_deviation": 0.04, "sites": 4}, "bonds_of_the_added_F": {"Al": {"mean_number": 2.0, "mean_length_angstrom": 1.85}}, "formation_energy_in_hse06_ev": {"mean": -2.93, "standard_deviation": 0.82, "sites": 6}, "formation_energy_in_r2scan_ev": {"mean": -2.21, "standard_deviation": 0.81, "sites": 6}}, {"charge": "0", "sites_by_where_its_carriers_lie": {"on or beside the defect": 5, "some trapped elsewhere in the film": 1}, "sites_where_it_is_the_lowest_of_the_charges_tried_somewhere_in_the_gap": 6, "sites_by_unpaired_electrons": {"0": 6}, "the_guests_spin_and_bonds_are_of": "the 5 of these sites with no carrier elsewhere", "bonds_of_the_added_F": {"Al": {"mean_number": 2.4, "mean_length_angstrom": 1.91}}, "formation_energy_in_hse06_ev": {"mean": -0.07, "standard_deviation": 0.8, "sites": 6}, "formation_energy_in_r2scan_ev": {"mean": 0.06, "standard_deviation": 0.79, "sites": 6}}, {"charge": "−1", "sites_by_where_its_carriers_lie": {"some trapped elsewhere in the film": 6}, "sites_where_it_is_the_lowest_of_the_charges_tried_somewhere_in_the_gap": 4, "sites_by_unpaired_electrons": {"1": 6}, "sites_by_element_with_most_spin": {"Al": 6}, "spin_on_the_added_F_where_the_state_has_unpaired_electrons": {"mean": 0.02, "standard_deviation": 0.02, "sites": 6}, "bonds_of_the_added_F": {"Al": {"mean_number": 2.2, "mean_length_angstrom": 1.9}}, "formation_energy_in_hse06_ev": {"mean": 4.43, "standard_deviation": 0.73, "sites": 6}, "formation_energy_in_r2scan_ev": {"mean": 3.94, "standard_deviation": 0.82, "sites": 6}}], "film": {"cells": 6, "atoms_in_a_cell": {"Al": 48, "N": 16, "O": 48}, "atoms_of_all_its_cells_by_number_of_bonds_in_r2scan": {"Al": {"4": 186, "5": 93, "6": 9}, "N": {"3": 4, "4": 92}, "O": {"2": 8, "3": 255, "4": 25}}, "density_in_r2scan_rvv10_g_per_cm3": 3.16, "static_dielectric_constant_in_r2scan": 9.03, "electronic_dielectric_constant_in_r2scan": 3.19, "gap_in_hse06_ev": 4.57, "gap_in_r2scan_ev": 3.68, "cells_found_to_trap_one_hole_stably_with_nothing_added_in_hse06": "6 of 6", "level_of_that_hole_above_valence_edge_in_hse06_ev": {"mean": 0.97, "standard_deviation": 0.38, "sites": 6}, "cells_found_to_trap_one_electron_stably_with_nothing_added_in_hse06": "0 of 6"}, "run_times": ["a batch of r²SCAN relaxations in our DFT code, 148 runs (112 atoms): 11 to 1,202 s each on 16 vCPUs (AMD EPYC, Intel Xeon).", "a batch of r²SCAN single points in our DFT code, 6 runs (112 atoms): 9 to 14 s each on 16 vCPUs (AMD EPYC).", "a batch of HSE06 relaxations in our DFT code, 41 runs (2 to 112 atoms): 12 to 714 s each on 16 vCPUs (AMD EPYC).", "a batch of HSE06 single points in our DFT code, 9 runs (112 atoms): 21 to 292 s each on 16 vCPUs (AMD EPYC)."]}